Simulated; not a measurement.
{"material": "amorphous SiO₂/largely crystalline HfO₂ with an oxide layer of 50% La and 50% Mo", "family": "dipole layers between amorphous silica and largely crystalline hafnia", "design": {"dopant": "La", "codopant": "Mo", "share": 50}, "added_cations_1e14_per_cm2": {"La": 3.63, "Mo": 3.63}, "method": "Learned potentials made this structure. NEP89 quenched the two films, and PET-MAD relaxed them, and then, with every mass set to 25 u, melted the middle of the stack at 5000 K, held it at 3200 K for 4.5 ps, cooled it to 1400 K in 9 ps and then to 100 K, and relaxed it. r²SCAN at 500 eV (PAW, Γ point, dipole correction) then relaxed it for up to 12 steps, towards 0.12 eV/Å. Atoms tagged 0 stayed where the potentials put them, and those tagged 2 moved as one body. The undoped stacks' and crystalline oxides' values were calculated beforehand in the DFT code, with the same PAW files. A threshold shift is the vacuum step of a blank, which is the same stack with a layer of HfO₂, less this stack's.", "check_against_measurements": "This method missed its check: for six elements, differences between mean shifts were 0.32 V off, where 0.25 was allowed and predicting no change gives 0.44. That supports a large change's direction, and not its size. The other quantities are unchecked. No measured shift was compared for Mo.", "limits": "There is no silicon channel, gate metal or fixed charge, and the layer was put at the interface by hand. The potentials have no explicit long-range electrostatics. PET-MAD's energies favour large dipoles more than r²SCAN's do, so it probably exaggerates differences between layers. The slab's free faces can set its gap. The melt's height is fixed by an assumed volume for each oxide, which the added thickness mostly repeats.", "note": "This is one small glass. Its step scatters from glass to glass by 0.6 to 1.2 V, depending on the layer, so only the mean of many is a prediction. A state's shares are as the DFT code divides it among the atoms, and another division would give other shares.", "zero_of_the_shifts": "The blank only adds HfO₂ to HfO₂, which should shift nothing, yet its vacuum step lies 0.26 ± 0.05 V from that of the stack with no layer, for an unknown cause. So the zero of these shifts is unsure by about that much, and those from the blank were mostly more negative than the measured ones.", "threshold_shift_of_all_cells_V": {"mean": -0.446, "standard_error": 0.066, "cells": 127, "mean_from_the_stack_with_no_layer": -0.179}, "r2SCAN": {"vacuum_step_hafnia_less_silica_eV": -1.298, "slab_gap_eV": 2.598, "highest_filled_state_shares": {"Si": 0.0, "O": 0.95, "Hf": 0.05, "Mo": 0.0, "La": 0.0}, "lowest_empty_state_shares": {"Si": 0.0, "O": 0.4, "Hf": 0.03, "Mo": 0.55, "La": 0.01}, "threshold_shift_V": -0.245, "largest_force_left_eV_per_angstrom": 0.504, "dopants": {"La": {"effective_coordination_number": 5.49, "oxygen_bond_angstrom": 2.418, "share_of_its_oxygens_on_Si": 0.29, "share_of_its_oxygens_on_Hf": 0.48}, "Mo": {"effective_coordination_number": 4.82, "oxygen_bond_angstrom": 1.855, "share_of_its_oxygens_on_Si": 0.09, "share_of_its_oxygens_on_Hf": 0.64}}, "Si_O_Si_bridges": 46, "oxygens_on_one_Si": 5, "O_O_bonds": 0}, "structure_from_the_learned_potentials": {"cell_angstrom": [10.5, 10.5, 30.0], "elements": "Si O Si Si Si O O O O Si O O Si O O O O O Si O O Si O O Si Si O Si O Si O O O O Si O O Si O Si O O O Si Si O Si Si Si O Si O O O Si O O O O O O O O Si O O O O O Si O O Hf O Hf O O O O O O Hf O O O Hf Hf O Hf O O Hf Hf Hf O O Hf O Hf O O Hf Hf Hf O Hf O O O Hf O O Hf Hf Hf O O O O O O Hf O O Hf O O O O O O O O O O Hf O O Hf Hf O O O O O Mo O O O O O O Mo O Mo La O La O O Mo La O O O La O O O O", "tags": "00001001110001000001110011011001110110111000011011000011100110111100100022121212221221212222211121112112212222112212212112211122222111111211111111111111111111111111111111", "positions_angstrom": [[8.664, 9.329, 6.183], [10.185, 8.838, 6.122], [7.684, 6.596, 6.036], [7.259, 2.282, 8.462], [8.576, 9.294, 10.82], [2.057, 10.131, 6.104], [5.978, 1.662, 7.668], [2.885, 6.48, 11.816], [4.878, 9.668, 10.021], [2.755, 2.346, 9.066], [9.453, 3.037, 5.189], [3.985, 9.291, 7.579], [4.941, 5.082, 6.209], [9.685, 9.605, 9.622], [10.035, 4.465, 7.438], [1.264, 8.725, 8.168], [8.048, 9.364, 7.703], [1.68, 3.224, 8.236], [7.469, 8.053, 8.503], [4.949, 10.355, 12.669], [3.634, 7.375, 9.565], [4.764, 1.238, 13.568], [6.226, 5.941, 5.693], [8.746, 0.332, 5.573], [5.156, 4.429, 9.174], [4.228, 6.746, 10.96], [8.416, 2.32, 7.347], [0.735, 9.785, 12.158], [4.095, 3.234, 9.352], [5.539, 1.998, 6.123], [4.389, 0.881, 5.852], [9.201, 3.867, 11.718], [0.7, 7.446, 10.4], [7.704, 1.571, 9.813], [3.386, 0.126, 6.894], [2.287, 1.834, 10.511], [0.533, 4.716, 9.944], [2.026, 5.938, 6.057], [9.6, 9.547, 12.088], [5.561, 9.424, 11.49], [6.661, 3.749, 9.141], [6.88, 1.986, 5.2], [7.811, 8.13, 5.435], [4.512, 8.522, 8.881], [0.859, 4.606, 8.352], [1.164, 0.731, 12.724], [2.053, 1.973, 12.107], [1.22, 8.806, 6.546], [0.195, 4.4, 11.534], [5.062, 5.384, 10.518], [9.922, 4.499, 5.81], [8.8, 5.603, 5.414], [1.813, 5.718, 7.658], [5.887, 7.891, 8.362], [1.34, 7.026, 11.854], [1.235, 3.356, 12.24], [5.906, 8.076, 16.612], [4.932, 5.23, 7.813], [3.539, 5.602, 5.591], [1.473, 9.799, 10.686], [3.451, 1.994, 12.92], [0.9, 5.006, 5.293], [7.157, 9.871, 11.431], [0.652, 8.886, 9.628], [7.934, 7.964, 10.058], [1.264, 8.363, 12.837], [4.967, 3.49, 5.899], [1.839, 7.519, 5.804], [4.605, 1.027, 15.19], [8.409, 1.913, 5.776], [7.998, 6.759, 7.651], [3.024, 1.074, 8.137], [6.183, 5.185, 23.285], [7.295, 3.435, 22.994], [4.462, 10.469, 20.679], [10.016, 10.433, 22.797], [0.536, 9.953, 15.136], [7.625, 1.686, 24.808], [5.95, 5.203, 20.98], [4.816, 1.683, 24.76], [10.015, 3.428, 22.792], [3.519, 10.432, 24.383], [3.153, 8.75, 14.94], [2.047, 10.432, 22.991], [7.296, 10.437, 22.995], [1.909, 8.729, 19.421], [0.931, 1.682, 23.274], [3.296, 1.714, 20.904], [0.933, 8.682, 23.276], [2.375, 8.683, 24.806], [2.374, 1.685, 24.8], [8.771, 3.432, 24.381], [0.933, 5.181, 23.275], [9.361, 3.254, 20.754], [6.454, 4.85, 17.961], [5.703, 5.277, 15.322], [6.184, 8.687, 23.283], [8.599, 8.623, 21.029], [9.82, 6.948, 20.719], [5.914, 6.982, 19.306], [4.767, 10.435, 22.8], [4.433, 6.891, 20.682], [9.848, 6.648, 17.282], [8.77, 10.435, 24.383], [7.627, 5.184, 24.811], [1.765, 1.729, 19.465], [10.069, 1.683, 24.753], [4.817, 5.184, 24.759], [2.045, 6.932, 22.992], [6.181, 1.686, 23.284], [8.305, 10.241, 19.102], [0.5, 3.546, 19.575], [3.519, 6.932, 24.384], [3.517, 3.432, 24.383], [9.708, 10.393, 20.712], [10.014, 6.931, 22.793], [4.817, 8.682, 24.756], [3.015, 6.941, 19.146], [2.374, 5.182, 24.805], [3.366, 8.716, 20.868], [5.834, 1.583, 21.049], [8.773, 6.933, 24.384], [7.627, 8.689, 24.81], [0.559, 1.579, 21.132], [1.891, 5.182, 19.47], [3.478, 5.084, 20.812], [4.766, 6.933, 22.8], [10.069, 5.181, 24.75], [4.766, 3.433, 22.801], [2.046, 3.434, 22.988], [10.069, 8.678, 24.752], [8.689, 5.266, 20.895], [0.667, 8.68, 21.103], [5.881, 8.732, 21.198], [5.745, 10.166, 19.06], [7.124, 8.646, 19.624], [0.821, 5.513, 21.155], [7.295, 6.936, 23.0], [7.082, 1.529, 19.223], [4.518, 3.268, 20.431], [2.131, 8.928, 17.302], [9.101, 2.251, 18.651], [0.508, 7.027, 19.026], [0.772, 6.981, 15.679], [6.759, 7.53, 13.987], [7.217, 5.357, 19.429], [8.454, 1.472, 21.005], [7.42, 3.508, 19.919], [3.089, 0.023, 19.041], [0.428, 5.801, 12.346], [8.266, 6.308, 16.031], [0.822, 4.911, 17.382], [6.611, 6.795, 15.506], [0.923, 2.062, 17.473], [10.165, 3.443, 17.527], [4.464, 9.885, 16.89], [9.005, 4.853, 18.241], [7.292, 2.888, 11.577], [9.616, 8.572, 17.125], [5.36, 2.543, 18.644], [1.542, 8.596, 15.609], [6.025, 2.943, 16.254], [8.339, 7.006, 19.038], [7.141, 1.238, 17.106], [2.934, 3.426, 19.044], [9.51, 0.251, 17.04], [5.213, 7.816, 11.695], [0.52, 10.413, 19.133], [6.055, 2.221, 13.429], [9.288, 3.081, 16.07]]}, "structure_after_r2SCAN": {"cell_angstrom": [10.5, 10.5, 30.0], "elements": "Si O Si Si Si O O O O Si O O Si O O O O O Si O O Si O O Si Si O Si O Si O O O O Si O O Si O Si O O O Si Si O Si Si Si O Si O O O Si O O O O O O O O Si O O O O O Si O O Hf O Hf O O O O O O Hf O O O Hf Hf O Hf O O Hf Hf Hf O O Hf O Hf O O Hf Hf Hf O Hf O O O Hf O O Hf Hf Hf O O O O O O Hf O O Hf O O O O O O O O O O Hf O O Hf Hf O O O O O Mo O O O O O O Mo O Mo La O La O O Mo La O O O La O O O O", "tags": "00001001110001000001110011011001110110111000011011000011100110111100100022121212221221212222211121112112212222112212212112211122222111111211111111111111111111111111111111", "positions_angstrom": [[8.664, 9.329, 6.183], [10.185, 8.838, 6.122], [7.684, 6.596, 6.036], [7.259, 2.282, 8.462], [8.634, 9.122, 10.906], [2.057, 10.131, 6.104], [5.978, 1.662, 7.668], [2.884, 6.21, 11.654], [4.91, 9.629, 10.018], [2.753, 2.345, 9.046], [9.453, 3.037, 5.189], [3.985, 9.291, 7.579], [4.941, 5.082, 6.209], [9.714, 9.562, 9.726], [10.035, 4.465, 7.438], [1.264, 8.725, 8.168], [8.048, 9.364, 7.703], [1.68, 3.224, 8.236], [7.469, 8.053, 8.503], [4.923, 10.144, 12.604], [3.656, 7.339, 9.534], [4.711, 1.065, 13.348], [6.226, 5.941, 5.693], [8.746, 0.332, 5.573], [5.169, 4.387, 9.121], [4.237, 6.639, 10.893], [8.416, 2.32, 7.347], [0.745, 9.669, 12.388], [4.11, 3.206, 9.339], [5.539, 1.998, 6.123], [4.389, 0.881, 5.852], [9.235, 3.716, 11.732], [0.739, 7.335, 10.264], [7.599, 1.679, 9.885], [3.386, 0.126, 6.894], [2.249, 1.787, 10.445], [0.499, 4.67, 9.926], [2.026, 5.938, 6.057], [9.63, 9.247, 12.206], [5.613, 9.28, 11.441], [6.686, 3.797, 9.01], [6.88, 1.986, 5.2], [7.811, 8.13, 5.435], [4.512, 8.522, 8.881], [0.859, 4.606, 8.352], [0.861, 0.835, 12.522], [1.946, 1.916, 12.019], [1.22, 8.806, 6.546], [0.187, 4.313, 11.507], [5.135, 5.31, 10.484], [9.922, 4.499, 5.81], [8.8, 5.603, 5.414], [1.813, 5.718, 7.658], [5.887, 7.891, 8.362], [1.36, 6.822, 11.673], [1.338, 3.397, 12.193], [6.482, 7.507, 15.359], [4.932, 5.23, 7.813], [3.539, 5.602, 5.591], [1.494, 9.659, 10.845], [3.335, 1.76, 12.856], [0.9, 5.006, 5.293], [7.196, 9.703, 11.462], [0.699, 8.866, 9.678], [7.975, 7.871, 10.031], [1.399, 8.081, 12.703], [4.967, 3.49, 5.899], [1.839, 7.519, 5.804], [4.739, 0.794, 14.964], [8.409, 1.913, 5.776], [7.998, 6.759, 7.651], [3.024, 1.074, 8.137], [6.8, 4.747, 22.416], [7.912, 2.997, 22.125], [5.104, 10.038, 19.814], [10.633, 9.995, 21.928], [0.973, 9.677, 14.2], [8.242, 1.248, 23.939], [6.604, 4.76, 20.052], [5.433, 1.244, 23.891], [10.632, 2.99, 21.924], [4.136, 9.994, 23.514], [3.542, 8.366, 14.23], [2.664, 9.994, 22.122], [7.913, 9.999, 22.126], [2.534, 8.3, 18.573], [1.548, 1.244, 22.405], [3.918, 1.262, 20.063], [1.55, 8.244, 22.407], [2.991, 8.245, 23.937], [2.991, 1.247, 23.931], [9.388, 2.994, 23.512], [1.55, 4.743, 22.406], [10.016, 2.809, 19.863], [7.134, 4.489, 17.024], [6.661, 4.699, 14.101], [6.801, 8.248, 22.414], [9.228, 8.198, 20.173], [10.461, 6.52, 19.861], [6.585, 6.561, 18.421], [5.384, 9.997, 21.932], [5.084, 6.476, 19.812], [10.609, 6.167, 16.418], [9.387, 9.997, 23.514], [8.244, 4.745, 23.942], [2.417, 1.289, 18.61], [10.685, 1.245, 23.884], [5.434, 4.746, 23.89], [2.662, 6.494, 22.124], [6.797, 1.248, 22.415], [8.974, 9.775, 18.177], [1.17, 3.13, 18.716], [4.136, 6.493, 23.516], [4.134, 2.994, 23.515], [10.342, 9.969, 19.836], [10.631, 6.493, 21.924], [5.434, 8.244, 23.887], [3.691, 6.51, 18.28], [2.991, 4.744, 23.936], [4.001, 8.286, 20.009], [6.468, 1.151, 20.211], [9.39, 6.495, 23.515], [8.244, 8.251, 23.941], [1.168, 1.164, 20.261], [2.56, 4.758, 18.646], [4.117, 4.681, 20.004], [5.383, 6.495, 21.931], [10.686, 4.742, 23.881], [5.383, 2.995, 21.932], [2.663, 2.996, 22.119], [10.686, 8.24, 23.883], [9.333, 4.839, 19.974], [1.284, 8.247, 20.24], [6.504, 8.286, 20.331], [6.401, 9.728, 18.196], [7.774, 8.223, 18.783], [1.448, 5.08, 20.303], [7.912, 6.498, 22.131], [7.726, 1.102, 18.353], [5.136, 2.841, 19.642], [2.712, 8.459, 16.496], [9.818, 1.799, 17.812], [1.166, 6.577, 18.189], [1.497, 6.423, 14.819], [7.744, 6.976, 12.856], [7.876, 4.94, 18.519], [9.072, 1.034, 20.112], [8.095, 3.1, 18.977], [3.734, -0.423, 18.192], [0.35, 5.736, 12.267], [9.011, 6.023, 15.175], [1.557, 4.495, 16.537], [7.418, 6.308, 14.385], [1.639, 1.62, 16.636], [10.896, 3.022, 16.679], [4.954, 9.274, 16.068], [9.688, 4.411, 17.325], [7.155, 3.249, 11.512], [10.693, 8.156, 16.12], [5.99, 2.14, 17.889], [1.905, 8.157, 14.823], [6.409, 2.575, 15.581], [9.01, 6.601, 18.135], [7.799, 0.937, 16.274], [3.595, 3.011, 18.223], [10.135, -0.044, 16.157], [5.214, 7.686, 11.666], [1.17, 9.992, 18.286], [5.971, 2.062, 13.129], [10.093, 2.602, 15.213]]}, "run_times": ["melt and quench of 2 cells with the learned potential PET-MAD, 64 runs (170 atoms): 2,538 to 6,444 s each on 4 vCPUs (AMD EPYC, Intel Xeon).", "r²SCAN relaxation, 128 runs (170 atoms): 143 to 1,009 s each on 16 vCPUs (AMD EPYC, Intel Xeon).", "HSE06 single point, 4 runs (170 atoms): 505 to 1,265 s each on 16 vCPUs (AMD EPYC, Intel Xeon)."]}